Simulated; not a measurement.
{"series": "Single impacts of Ne at 25 eV on Si₀.₅Ge₀.₅(100)-(2×1), with one Cl on each dimer atom, along the normal", "what_changes": "the aim", "about": "These values are gathered from the members' own records, and the series may have further members that aren't given here. A pair of members is compared in the methods that have both. The methods disagree on it if two put it in opposite orders, each by more than any stated margin, and it's otherwise too close to tell if one is within that margin. Signs are counted likewise. A percentage is null where the mean size is within the margin. Agreement between methods doesn't show that they're right.", "quantities": [{"quantity": "the share of its energy that the projectile takes away, in %", "methods_and_checks": ["Each value is from one trajectory of a neutral atom into a slab at rest, by Born–Oppenheimer dynamics in VASP in the functional that is named. It hasn't been checked against measurements. The periodic cells are small, which can change what leaves and the damage. Such cells were tested against much larger ones with Ar, on a learned potential. Where either cell lost an atom off its top, both lost as many in about 70%. The counts of broken bonds differed by 28% of their mean. Bonds are judged by distance."], "members": [{"member": "a point 0.1 Å from the highest Si atom", "note": "In r²SCAN: The Ne is reflected, and keeps 3.23 eV (12.9% of its energy). Nothing else leaves within 514 fs. Once relaxed, atoms of the slab that have moved by over 1 Å: 1 Ge and 2 Cl (the deepest began level with the host's top). The furthest move is 3.95 Å. Bonds between its remaining atoms that are broken: 2 Ge–Si and 1 Si–Cl. New ones: 1 Si–Cl and 1 Ge–Cl (2.13 to 2.54 Å).", "r²SCAN": 12.9}, {"member": "point 1 of an evenly scattered sequence", "note": "In r²SCAN: The Ne is reflected, and keeps 6.62 eV (26.5% of its energy). Knocked off the top: Cl. Once relaxed, the slab's remaining atoms are within 0.1 Å of their places, and no bond between them is broken or new.", "r²SCAN": 26.5}]}, {"quantity": "the projectile's greatest depth beneath the host's highest atom, in Å", "methods_and_checks": ["Each value is from one trajectory of a neutral atom into a slab at rest, by Born–Oppenheimer dynamics in VASP in the functional that is named. It hasn't been checked against measurements."], "members": [{"member": "a point 0.1 Å from the highest Si atom", "r²SCAN": -2.49}, {"member": "point 1 of an evenly scattered sequence", "r²SCAN": -2.84}]}, {"quantity": "the greatest kinetic energy of any of the slab's atoms, in eV", "methods_and_checks": ["Each value is from one trajectory of a neutral atom into a slab at rest, by Born–Oppenheimer dynamics in VASP in the functional that is named. It hasn't been checked against measurements."], "members": [{"member": "a point 0.1 Å from the highest Si atom", "r²SCAN": 12.86}, {"member": "point 1 of an evenly scattered sequence", "r²SCAN": 11.72}]}, {"quantity": "the potential energy at the step with the greatest force on the projectile, in eV", "methods_and_checks": ["Single points in VASP on structures from one r²SCAN trajectory for each member, counted from the slab at rest and the projectile far away. All the methods share those structures, and what an impact leaves is partly chance, so their agreement doesn't make a jump between members a trend. No such energy has been checked against a measurement."], "members": [{"member": "a point 0.1 Å from the highest Si atom", "r²SCAN": 13.34, "r²SCAN+rVV10": 13.27, "PBEsol": 12.7, "RPBE": 13.49}, {"member": "point 1 of an evenly scattered sequence", "r²SCAN": 14.16, "r²SCAN+rVV10": 14.09, "PBEsol": 13.57, "RPBE": 14.38}], "agreement": {"margin": 0.2, "all methods": {"on_each_member's_sign": {"agree": 2, "disagree": 0}, "on_each_pair's_order": {"agree": 1, "disagree": 0}}, "r²SCAN+rVV10 against r²SCAN": {"on_each_member's_sign": {"agree": 2, "disagree": 0}, "on_each_pair's_order": {"agree": 1, "disagree": 0}, "mean_difference": -0.07, "mean_absolute_difference_as_percent_of_the_mean_size": 0.5, "mean_absolute_difference_in_changes_between_members_as_percent_of_their_mean_size": 0.0}, "PBEsol against r²SCAN": {"on_each_member's_sign": {"agree": 2, "disagree": 0}, "on_each_pair's_order": {"agree": 1, "disagree": 0}, "mean_difference": -0.615, "mean_absolute_difference_as_percent_of_the_mean_size": 4.5, "mean_absolute_difference_in_changes_between_members_as_percent_of_their_mean_size": 6.1}, "RPBE against r²SCAN": {"on_each_member's_sign": {"agree": 2, "disagree": 0}, "on_each_pair's_order": {"agree": 1, "disagree": 0}, "mean_difference": 0.185, "mean_absolute_difference_as_percent_of_the_mean_size": 1.3, "mean_absolute_difference_in_changes_between_members_as_percent_of_their_mean_size": 8.5}}}, {"quantity": "the lasting energy of the relaxed slab and of all that left it, in eV", "methods_and_checks": ["Single points in VASP on structures from one r²SCAN trajectory for each member, counted from the slab at rest and the projectile far away. All the methods share those structures, and what an impact leaves is partly chance, so their agreement doesn't make a jump between members a trend. No such energy has been checked against a measurement. The periodic cells are small, which can change what leaves and the damage. Such cells were tested against much larger ones with Ar, on a learned potential. Where either cell lost an atom off its top, both lost as many in about 70%. The counts of broken bonds differed by 28% of their mean. Bonds are judged by distance."], "members": [{"member": "a point 0.1 Å from the highest Si atom", "note": "One k-point couples the damage to its periodic images, so each method's value includes +0.17 eV, by which a shifted 2×2 mesh changes r²SCAN's on the same structures.", "r²SCAN": 3.86, "r²SCAN+rVV10": 3.79, "PBEsol": 3.68, "RPBE": 4.0}, {"member": "point 1 of an evenly scattered sequence", "note": "One k-point couples the damage to its periodic images, so each method's value includes +0.02 eV, by which a shifted 2×2 mesh changes r²SCAN's on the same structures.", "r²SCAN": 3.59, "r²SCAN+rVV10": 3.71, "PBEsol": 3.81, "RPBE": 3.37}], "agreement": {"margin": 0.3, "all methods": {"on_each_member's_sign": {"agree": 2, "disagree": 0}, "on_each_pair's_order": {"agree": 0, "disagree": 0, "too_close_to_tell": 1}}, "r²SCAN+rVV10 against r²SCAN": {"on_each_member's_sign": {"agree": 2, "disagree": 0}, "on_each_pair's_order": {"agree": 0, "disagree": 0, "too_close_to_tell": 1}, "mean_difference": 0.025, "mean_absolute_difference_as_percent_of_the_mean_size": 2.6, "mean_absolute_difference_in_changes_between_members_as_percent_of_their_mean_size": null}, "PBEsol against r²SCAN": {"on_each_member's_sign": {"agree": 2, "disagree": 0}, "on_each_pair's_order": {"agree": 0, "disagree": 0, "too_close_to_tell": 1}, "mean_difference": 0.02, "mean_absolute_difference_as_percent_of_the_mean_size": 5.4, "mean_absolute_difference_in_changes_between_members_as_percent_of_their_mean_size": null}, "RPBE against r²SCAN": {"on_each_member's_sign": {"agree": 2, "disagree": 0}, "on_each_pair's_order": {"agree": 0, "disagree": 0, "too_close_to_tell": 1}, "mean_difference": -0.04, "mean_absolute_difference_as_percent_of_the_mean_size": 4.8, "mean_absolute_difference_in_changes_between_members_as_percent_of_their_mean_size": null}}}]}